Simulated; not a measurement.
{"property": "hyperfine couplings of a paramagnetic defect, as ESR and ENDOR would see them", "host": "wurtzite AlN", "formula": "AlN", "defect": "Mg on a site of Al next to Sc on a site of Al", "symbol": "Mg_Al–Sc_Al", "charge": 0, "spin_S": "1/2", "method": "Every coupling is calculated by DFT, and not measured, in the plane-wave PAW program VASP 6.6.1 (a patched build), with the tensors as in Szász, Hornos, Marsman and Gali (Phys. Rev. B 88, 075202). Each is under its method's name: the screened hybrid HSE06; DD-PBE0, an unscreened hybrid with a share of 1/ε∞ = 0.236 of exact exchange (with ε∞ from r²SCAN in our DFT code); the meta-GGA r²SCAN; or the GGA PBEsol. With less exact exchange a trapped carrier tends to spread further. The cell has 160 sites, on r²SCAN's lattice from our DFT code, with the Γ point alone, a cutoff of 405 eV and the PAW files Al_GW, Mg_pv, N and Sc_sv. The starting structure and the spin came from an earlier search over sites, shapes and spins, in r²SCAN and HSE06 in our DFT code. HSE06 relaxed it at that spin, aiming at forces under 0.05 eV/Å. Each method was then made self-consistent at that one structure and spin, from HSE06's orbitals. To show the one k-point's error, which is probably smaller in the hybrids, PBEsol was also run on a 2×2×2 Monkhorst–Pack mesh. The contact term includes VASP's perturbative term for the core's polarisation at N and Sc, which VASP finds with a GGA's potential in every method. It leaves out the frozen core's polarisation at Al and Mg. The calculation is scalar-relativistic, with no spin–orbit coupling, and so has no g shift and no orbital term. It has no vibrations either. Nuclear spins, moments and abundances are from EasySpin's table, after Stone (IAEA INDC(NDS)-0658 and 0650).", "lab_check": "For nuclei other than transition-metal guests' own, the method passed its check against 73 measured couplings of 45 centres: HSE06's median error in a coupling's size was 7%, with 65 within 30%. DD-PBE0's was 7%, r²SCAN's 10% and PBEsol's 19%. HSE06's median error in 16 measured quadrupole couplings' sizes was 8%, and 58 of 71 centres had the point group of their source's model. Signs weren't checked, and many of the measured values were read from abstracts or from others' tables. Another 8 measured centres have no finished calculation.", "known_error": "In tests in HSE06 on a few centres, the largest coupling of the atom with the most spin changed by up to 7% in a cell twice as large (5 centres, in SiC, AlN, Si₃N₄ and HfO₂), by up to 3% with a higher cutoff and finer grids (9 centres), and by under 1% when relaxed further (10). In the first two of those tests, weaker couplings changed by up to 11% and 6%. All of those were at the Γ point. For five more centres in smaller cells of InGaZnO₄, In₂O₃ and ZnO, three of them at a mean-value point, the higher cutoff and finer grids changed none by over 4%. In narrower gaps the spin reaches further, and the errors are larger: for Se⁺ in Si, in PBEsol, 512 sites on a mesh changed the nearest Si's coupling by about 20%, and a weaker one by over a factor of two. Each PAW file was tested on a few small radicals or free ions, against all-electron X2C in PySCF in the same functional, with the coupling's operator by our own code. Each isotope below has VASP's error in a for the worst test with s-like spin, and for the worst with pure p or d spin, whose a comes from polarisation alone, where there was such a test. Those errors are percentages of the all-electron HSE06 value, and a positive one lies on the side away from zero. With p or d spin, much of r²SCAN's and PBEsol's difference from HSE06 in a is this error in the core's treatment, so b and the atoms' spins compare the functionals more fairly. The field gradients weren't tested in that way. Quadrupole couplings of B, Zn, Ga, Ge and In may be somewhat off. Searching 61 defects again, with three times the random moves, found a lower state at 7 of their 183 stable charges (4%).", "definitions": "Couplings are for H = S·A·I, with the state's whole spin S, and include the sign of the isotope's magnetic moment. The isotropic part a is the contact term. The axial part b is half of the dipolar principal value of largest size, so an axial tensor has a + 2b along its axis and a − b across it. At g = 2, 28.0 MHz splits a line by 1 mT. Vzz is the electric field gradient's principal value of largest size, and η is |Vxx − Vyy|/|Vzz|. In the methods other than HSE06, b and Vzz are from the principal values whose axes lie nearest to HSE06's. An atom's spin is the net spin, in electrons, of all the space that is nearer to it than to any other atom, so a vacancy's is shared among its neighbours. The parts by angular momentum are those within its PAW sphere, which misses much of a diffuse orbital and can take in some of a neighbour's. Places are in Å from the defect's middle. They and the axes are in the Cartesian frame of the primitive cell below. A small v is a vacancy.", "notes": ["The quadrupole coupling of Al may be somewhat too small, through its PAW file."], "structure_in_HSE06": {"in_words": "One Sc lies on a 4-fold site of Al, with 4 N at 2.04 to 2.05 Å. One Mg lies on a 4-fold site of Al, with 4 N at 1.99 to 2.21 Å. Those two atoms are 3.06 Å apart.", "atoms_as_element_x_y_z_spin": ["Sc 0.80 0.46 -1.22 0.01", "Mg -0.80 -0.46 1.22 0.02", "N -2.44 0.53 0.70 0.03", "N 0.89 0.51 0.83 0.08", "N -0.77 -2.39 0.70 0.03", "N 2.48 -0.52 -1.81 0.00", "N 0.79 2.42 -1.81 0.00", "N -0.90 -0.52 -1.78 0.00", "N -0.76 -0.44 3.43 0.64"]}, "spin_on_all_atoms_by_element": {"HSE06": {"Al": -0.01, "Mg": 0.02, "N": 0.99, "Sc": 0.01}, "DD-PBE0": {"Al": -0.01, "Mg": 0.02, "N": 0.98, "Sc": 0.01}, "r²SCAN": {"Al": -0.01, "Mg": 0.02, "N": 0.98, "Sc": 0.01}, "PBEsol": {"Al": 0.01, "Mg": 0.02, "N": 0.96, "Sc": 0.01}, "PBEsol on the mesh": {"Al": 0.01, "Mg": 0.02, "N": 0.96, "Sc": 0.01}}, "isotopes": {"⁴⁵Sc": {"I": "7/2", "γ/2π_MHz/T": 10.359, "Q_barn": -0.22, "natural_abundance_percent": 100.0, "tests_on_radicals": {"with pure d spin": {"all_electron_a_in_HSE06_MHz": -230, "VASP's_error_percent": {"HSE06": 3, "r²SCAN": -24, "PBEsol": 4}}, "with s-like spin": {"all_electron_a_in_HSE06_MHz": 1569, "VASP's_error_percent": {"HSE06": -4, "r²SCAN": 1, "PBEsol": -4}}, "VASP's_error_in_b_in_HSE06_percent": 13}}, "²⁵Mg": {"I": "5/2", "γ/2π_MHz/T": -2.608, "Q_barn": 0.199, "natural_abundance_percent": 10.0, "tests_on_radicals": {"with s-like spin": {"all_electron_a_in_HSE06_MHz": -177, "VASP's_error_percent": {"HSE06": 0, "r²SCAN": -6, "PBEsol": 0}}, "VASP's_error_in_b_in_HSE06_percent": 1}}, "¹⁴N": {"I": "1", "γ/2π_MHz/T": 3.078, "Q_barn": 0.02044, "natural_abundance_percent": 99.632, "tests_on_radicals": {"with s-like spin": {"all_electron_a_in_HSE06_MHz": 127, "VASP's_error_percent": {"HSE06": 2, "r²SCAN": 13, "PBEsol": 5}}, "with pure p spin": {"all_electron_a_in_HSE06_MHz": 26.2, "VASP's_error_percent": {"HSE06": 6, "r²SCAN": 67, "PBEsol": 22}}, "VASP's_error_in_b_in_HSE06_percent": 3}}, "²⁷Al": {"I": "5/2", "γ/2π_MHz/T": 11.103, "Q_barn": 0.1466, "natural_abundance_percent": 100.0, "tests_on_radicals": {"with s-like spin": {"all_electron_a_in_HSE06_MHz": 640, "VASP's_error_percent": {"HSE06": -1, "r²SCAN": -5, "PBEsol": 0}}, "with pure p spin": {"all_electron_a_in_HSE06_MHz": -118, "VASP's_error_percent": {"HSE06": 4, "r²SCAN": 11, "PBEsol": -4}}, "VASP's_error_in_b_in_HSE06_percent": 0}}}, "about_the_shells": "No symmetry was imposed on the runs. The approximate point group has those of the crystal's operations that keep the nearby atoms within 0.07 Å (0.2 Å in a flexible network, if its bonds match), and the main spins and their couplings within 15%, in HSE06 or on a mesh if one was run. Spins and tensors are averaged over it, since the supercell and its k-point often have less symmetry than the defect. Where they split like nuclei by more than that, the group found is too low. A shell is the nuclei of one element that lie about as far from the defect's middle and whose principal values match within about 5% of the largest, by symmetry or by chance. Its values are their mean, and its place, neighbours and axis are those of one of them. Only the defect's own atoms, those with the most spin and the most strongly coupled are given, and none that lies nearly as close to the defect's image in the next cell. The values are for one frozen structure, whose spin can be gathered on fewer atoms than ESR finds. A real centre that hops or tunnels between like distortions shows their average, and one on another of the host's sites may differ.", "approximate_point_group": "Cs", "shells": [{"nucleus": "⁴⁵Sc", "count": 1, "role": "the defect's own", "place_Å": "0.80 0.46 -1.22", "from_the_nearest_atom_with_the_most_spin_Å": 4.98, "neighbours": "4 N at 2.04 to 2.05 Å", "spin_on_each_atom": {"HSE06": 0.006, "DD-PBE0": 0.006, "r²SCAN": 0.009, "PBEsol": 0.011, "PBEsol on the mesh": 0.011}, "spin_in_its_sphere_in_HSE06": {"s": 0.001, "p": 0.002, "d": 0.006}, "isotropic_a_MHz": {"HSE06": 11.8, "DD-PBE0": 12.1, "r²SCAN": 16.4, "PBEsol": 12.1, "PBEsol on the mesh": 14.9}, "core's_part_of_a_in_HSE06_MHz": -0.73, "axial_b_MHz": {"HSE06": 2.4, "DD-PBE0": 2.44, "r²SCAN": 3.28, "PBEsol": 3.46, "PBEsol on the mesh": 3.89}, "principal_values_in_HSE06_MHz": [16.6, 9.44, 9.38], "axis_of_b_in_HSE06": "0.29 0.17 0.94", "quadrupole_coupling_eQVzz/h_MHz": {"HSE06": -9.37, "DD-PBE0": -9.43, "r²SCAN": -9.85, "PBEsol": -9.94, "PBEsol on the mesh": -10.3}, "η_in_HSE06": 0.12}, {"nucleus": "²⁵Mg", "count": 1, "role": "the defect's own", "place_Å": "-0.80 -0.46 1.22", "from_the_nearest_atom_with_the_most_spin_Å": 2.21, "neighbours": "4 N at 1.99 to 2.21 Å", "spin_on_each_atom": {"HSE06": 0.021, "DD-PBE0": 0.021, "r²SCAN": 0.018, "PBEsol": 0.017, "PBEsol on the mesh": 0.018}, "spin_in_its_sphere_in_HSE06": {"s": -0.004, "p": 0.006, "d": 0.005}, "isotropic_a_MHz": {"HSE06": 9.32, "DD-PBE0": 9.27, "r²SCAN": 7.0, "PBEsol": 3.96, "PBEsol on the mesh": 4.25}, "axial_b_MHz": {"HSE06": -1.78, "DD-PBE0": -1.77, "r²SCAN": -1.47, "PBEsol": -1.11, "PBEsol on the mesh": -1.2}, "principal_values_in_HSE06_MHz": [11.1, 11.1, 5.76], "axis_of_b_in_HSE06": "-0.05 -0.03 1.00", "quadrupole_coupling_eQVzz/h_MHz": {"HSE06": 21.1, "DD-PBE0": 21.0, "r²SCAN": 19.3, "PBEsol": 16.2, "PBEsol on the mesh": 16.6}, "η_in_HSE06": 0.06}, {"nucleus": "¹⁴N", "count": 1, "role": "the one with the most spin in HSE06", "place_Å": "-0.76 -0.44 3.43", "neighbours": "3 Al at 1.90 to 1.91 Å and 1 Mg at 2.21 Å", "spin_on_each_atom": {"HSE06": 0.644, "DD-PBE0": 0.641, "r²SCAN": 0.538, "PBEsol": 0.404, "PBEsol on the mesh": 0.428}, "spin_in_its_sphere_in_HSE06": {"s": 0.014, "p": 0.427}, "isotropic_a_MHz": {"HSE06": 16.7, "DD-PBE0": 16.0, "r²SCAN": 30.3, "PBEsol": 8.81, "PBEsol on the mesh": 9.74}, "core's_part_of_a_in_HSE06_MHz": -30.6, "axial_b_MHz": {"HSE06": 30.7, "DD-PBE0": 30.6, "r²SCAN": 26.2, "PBEsol": 19.0, "PBEsol on the mesh": 20.1}, "principal_values_in_HSE06_MHz": [78.1, -14.1, -14.1], "axis_of_b_in_HSE06": "-0.04 -0.02 1.00", "quadrupole_coupling_eQVzz/h_MHz": {"HSE06": 5.03, "DD-PBE0": 5.01, "r²SCAN": 4.11, "PBEsol": 2.91, "PBEsol on the mesh": 3.12}, "η_in_HSE06": 0.02}, {"nucleus": "²⁷Al", "count": 2, "place_Å": "-0.76 -2.31 3.81", "from_the_nearest_atom_with_the_most_spin_Å": 1.91, "neighbours": "4 N at 1.87 to 1.91 Å", "spin_on_each_atom": {"HSE06": -0.003, "DD-PBE0": -0.003, "r²SCAN": -0.004, "PBEsol": 0.0, "PBEsol on the mesh": 0.0}, "spin_in_its_sphere_in_HSE06": {"s": -0.003, "p": -0.004, "d": 0.004}, "isotropic_a_MHz": {"HSE06": -25.6, "DD-PBE0": -25.3, "r²SCAN": -22.1, "PBEsol": -15.5, "PBEsol on the mesh": -16.2}, "axial_b_MHz": {"HSE06": 1.16, "DD-PBE0": 1.15, "r²SCAN": 0.8, "PBEsol": 0.63, "PBEsol on the mesh": 0.68}, "principal_values_in_HSE06_MHz": [-27.2, -26.2, -23.2], "axis_of_b_in_HSE06": "-0.01 0.97 -0.24", "quadrupole_coupling_eQVzz/h_MHz": {"HSE06": 5.64, "DD-PBE0": 5.64, "r²SCAN": 5.0, "PBEsol": 4.59, "PBEsol on the mesh": 4.67}, "η_in_HSE06": 0.43}, {"nucleus": "²⁷Al", "count": 1, "place_Å": "0.86 0.50 3.80", "from_the_nearest_atom_with_the_most_spin_Å": 1.9, "neighbours": "4 N at 1.87 to 1.90 Å", "spin_on_each_atom": {"HSE06": -0.006, "DD-PBE0": -0.006, "r²SCAN": -0.006, "PBEsol": -0.002, "PBEsol on the mesh": -0.002}, "spin_in_its_sphere_in_HSE06": {"s": -0.003, "p": -0.005, "d": 0.002}, "isotropic_a_MHz": {"HSE06": -24.4, "DD-PBE0": -24.2, "r²SCAN": -21.3, "PBEsol": -15.4, "PBEsol on the mesh": -15.5}, "axial_b_MHz": {"HSE06": 0.83, "DD-PBE0": 0.83, "r²SCAN": 0.55, "PBEsol": 0.46, "PBEsol on the mesh": 0.51}, "principal_values_in_HSE06_MHz": [-25.7, -24.8, -22.7], "axis_of_b_in_HSE06": "0.85 0.49 0.21", "quadrupole_coupling_eQVzz/h_MHz": {"HSE06": 5.44, "DD-PBE0": 5.44, "r²SCAN": 5.01, "PBEsol": 4.8, "PBEsol on the mesh": 4.77}, "η_in_HSE06": 0.57}, {"nucleus": "¹⁴N", "count": 1, "place_Å": "0.89 0.51 0.83", "from_the_nearest_atom_with_the_most_spin_Å": 3.22, "neighbours": "2 Al at 1.84 Å, 1 Mg at 1.99 Å and 1 Sc at 2.05 Å", "spin_on_each_atom": {"HSE06": 0.077, "DD-PBE0": 0.078, "r²SCAN": 0.092, "PBEsol": 0.089, "PBEsol on the mesh": 0.099}, "spin_in_its_sphere_in_HSE06": {"s": 0.002, "p": 0.055}, "isotropic_a_MHz": {"HSE06": 3.17, "DD-PBE0": 3.02, "r²SCAN": 4.94, "PBEsol": 2.02, "PBEsol on the mesh": 2.07}, "core's_part_of_a_in_HSE06_MHz": -3.99, "axial_b_MHz": {"HSE06": 4.04, "DD-PBE0": 4.07, "r²SCAN": 4.71, "PBEsol": 4.27, "PBEsol on the mesh": 4.72}, "principal_values_in_HSE06_MHz": [11.3, -0.91, -0.84], "axis_of_b_in_HSE06": "-0.46 -0.26 0.85", "quadrupole_coupling_eQVzz/h_MHz": {"HSE06": -0.6, "DD-PBE0": -0.6, "r²SCAN": -0.6, "PBEsol": -0.51, "PBEsol on the mesh": -0.56}, "η_in_HSE06": 0.25}, {"nucleus": "²⁷Al", "count": 1, "place_Å": "-0.76 -0.44 6.28", "from_the_nearest_atom_with_the_most_spin_Å": 2.86, "neighbours": "4 N at 1.89 to 1.90 Å", "spin_on_each_atom": {"HSE06": -0.004, "DD-PBE0": -0.004, "r²SCAN": -0.004, "PBEsol": -0.002, "PBEsol on the mesh": -0.002}, "spin_in_its_sphere_in_HSE06": {"s": 0.001, "p": -0.002, "d": -0.001}, "isotropic_a_MHz": {"HSE06": 8.12, "DD-PBE0": 8.18, "r²SCAN": 6.28, "PBEsol": 4.13, "PBEsol on the mesh": 5.81}, "axial_b_MHz": {"HSE06": 0.42, "DD-PBE0": 0.42, "r²SCAN": 0.39, "PBEsol": 0.34, "PBEsol on the mesh": 0.38}, "principal_values_in_HSE06_MHz": [8.96, 7.7, 7.7], "axis_of_b_in_HSE06": "0.02 0.01 1.00", "quadrupole_coupling_eQVzz/h_MHz": {"HSE06": 1.51, "DD-PBE0": 1.51, "r²SCAN": 1.66, "PBEsol": 1.78, "PBEsol on the mesh": 1.74}, "η_in_HSE06": 0.29}, {"nucleus": "¹⁴N", "count": 2, "place_Å": "-2.31 0.46 5.70", "from_the_nearest_atom_with_the_most_spin_Å": 2.9, "neighbours": "4 Al at 1.89 Å", "spin_on_each_atom": {"HSE06": 0.055, "DD-PBE0": 0.055, "r²SCAN": 0.058, "PBEsol": 0.056, "PBEsol on the mesh": 0.057}, "spin_in_its_sphere_in_HSE06": {"s": 0.002, "p": 0.041}, "isotropic_a_MHz": {"HSE06": 2.65, "DD-PBE0": 2.57, "r²SCAN": 3.67, "PBEsol": 1.54, "PBEsol on the mesh": 1.44}, "core's_part_of_a_in_HSE06_MHz": -2.99, "axial_b_MHz": {"HSE06": 3.11, "DD-PBE0": 3.12, "r²SCAN": 3.22, "PBEsol": 2.92, "PBEsol on the mesh": 3.01}, "principal_values_in_HSE06_MHz": [8.87, -0.48, -0.45], "axis_of_b_in_HSE06": "-0.46 0.28 0.84", "quadrupole_coupling_eQVzz/h_MHz": {"HSE06": 0.36, "DD-PBE0": 0.36, "r²SCAN": 0.35, "PBEsol": 0.33, "PBEsol on the mesh": 0.32}, "η_in_HSE06": 0.25}], "agreement_between_methods": {"about": "Each is against HSE06. The overlap is 1 − Σ|s − s′|/Σ(|s| + |s′|) over all atoms, and is 1 where their spins are the same. The counts and the mean are over the shells above that have a principal value of 5 MHz or more in HSE06, and the mean is of the changes' sizes, in the principal value whose axis lies nearest to that of HSE06's largest. DD-PBE0 has nearly HSE06's share of exact exchange in this host, so their agreement is little test.", "DD-PBE0": {"overlap_of_the_atoms'_spins": 1.0, "shells_with_the_same_sign_of_a": "8 of 8", "same_strongest_shell": true, "mean_change_in_the_largest_principal_value_percent": 1}, "r²SCAN": {"overlap_of_the_atoms'_spins": 0.89, "shells_with_the_same_sign_of_a": "8 of 8", "same_strongest_shell": true, "mean_change_in_the_largest_principal_value_percent": 20}, "PBEsol": {"overlap_of_the_atoms'_spins": 0.76, "shells_with_the_same_sign_of_a": "8 of 8", "same_strongest_shell": true, "mean_change_in_the_largest_principal_value_percent": 32}}, "host_crystal": {"space_group": "P6_3mc", "primitive_cell_Å": ["3.1071 0.0000 0.0000", "-1.5536 2.6908 0.0000", "0.0000 0.0000 4.9789"], "supercell_matrix": [[-4, 0, 0], [1, -2, 2], [2, 5, 0]], "nearest_image_Å": 12.4}, "run_times": ["a rough start in PBEsol or PBEsol+U, an HSE06 relaxation, and the couplings in HSE06 and then in the three other methods, and in PBEsol on a mesh, in VASP (160 atoms): 3,770 s on 16 vCPUs (AMD EPYC)."]}